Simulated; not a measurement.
{"film": "amorphous silicon oxycarbide with 9% C and no H", "gas": "H₂S", "bond": "Si–O", "reaction": "Si–O + H₂S → Si–SH + H–O", "method": "Plane-wave PAW DFT in VASP 6.6.1, at Γ, in fixed periodic cells with one molecule and no spin. The learned potential PET-MAD, with D3(BJ), proposed paths from each bond's roomiest sides, chose the bonds that DFT repeats, and chose the optimiser's steps. r²SCAN+rVV10 converged every minimum and saddle on its own forces at 400 eV, and relaxed down both sides of each saddle. Vibrations, and the energies that an outcome or a doubt quotes, are also at those settings. The other energies are single points at those structures, at 600 eV and with harder PAW datasets for most non-metals, in r²SCAN+rVV10, r²SCAN, rev-vdW-DF2 and PBE0-D3(BJ), of which the last three may prefer other structures. The top and the products were also tried as a triplet and with opposed spins, in r²SCAN+rVV10.", "cells": "The film is modelled by 5 periodic cells, with no surface, which were chosen from 12 for a low energy and a wide gap. Each was built from chosen groups, with no dangling bond, by Wooten, Winer and Weaire's bond switching on our own rough springs, at a chosen 2.3 g/cm³, so its chemistry is assumed, and a deposited film has more defects. The learned potential PET-MAD-S 1.6 then relaxed each, with or without a brief anneal, and kept whichever of 50 or more local disturbances lowered it, and r²SCAN+rVV10 relaxed it to zero stress. This record uses 3 of them, with their atoms relaxed again in VASP.", "atoms_in_a_cell": {"Si": 42, "C": 10, "O": 64}, "check_against_measurements": "These reactions missed our check against the literature, which is thin, and covers only H₂O and H₂ at Si–O, Ge–O, Si–Si and Si–N. With zero-point energies, r²SCAN+rVV10's lowest energies of reaction were 0.5 to 1.6 eV under four measured enthalpies, in silica, a sodium silicate and amorphous silicon, with one sign right. That mean error of 1.1 eV, or 530% of their size, misses both our first mark of 35% and the looser 0.3 eV that replaced it. Looking afterwards, we found each measured value between our lowest and typical ones, so these quickly made cells' most strained bonds are probably weaker than those that such measurements see. Only two of three measured orders were right, as H₂ came out harder to free from silicon than from its nitride. Two barriers met their mark of 25% on average, which says little: H₂'s release from silicon was 36% too high, and SiO₂'s typical barrier for H₂O matched a value that a model only extrapolates from the growth of cracks.", "known_errors": "In 14 such reactions of small molecules, all four functionals put the top too low against CCSD(T), by 0.16 to 0.23 eV on average (12 to 18%). So their agreement doesn't bound the error, and a rate may be 10³ to 10⁴ times too high at 25 °C, though tunnelling would raise the true one. Their energies of reaction were 0.03 to 0.05 eV off (4 to 8%). At 26 bonds in films, none of them a sulphide or selenide, our second DFT code agreed in r²SCAN+rVV10 to about 0.01 eV (1 to 2%). So did a 2×2×2 mesh, but for In₂O₃ and silicon's Si–Si, where it was 0.05 to 0.08 eV higher (3 to 13%). The search can miss the molecule's lowest pose near a bond, which leaves a barrier too low. The rest is by the learned potential. In a cell twice as wide, tops moved by 0.05 eV on average (3%) and products by 0.08 eV (13%), mostly down. The choice of random bonds leaves a typical value unsure by about 0.2 eV (11% of a top, and 27% of an energy of reaction), and a lowest value depends on these cells' few most strained bonds. In eight cases of silicon's compounds with no metal, a search with twice the effort moved no lowest or median top or energy of reaction by over 0.07 eV (7% of their mean size).", "definitions": "The molecule H–Y splits across one of the film's bonds M–X, to give M–Y and X–H. Here M is Si, X is O, and Y is the molecule's S. Energies over the free gas include the strain of making room in a cell of fixed volume, which a surface would spare, and which can outweigh the bonds' own energies in a dense film or for a large molecule. The molecule reacts alone, inside the film. A second molecule, a surface, a charge or a radical can lower the barrier greatly. Other reactions, as where H goes to an atom that isn't bonded to M, weren't searched, and may be easier or end lower. These products too may lie lower once they have moved further apart. The top is the path's highest saddle, and the barrier counts from the lowest minimum found before it, which is usually the intact molecule near the bond or bound to M. Its way through the film to that minimum isn't included, and may be the slower step. The potential also proposed other forms of the molecule and of the products near the path's two ends, and the ways between those and the path weren't followed. The energy of reaction is that of the products' lowest form found. Where the film relaxed lower once the gas was taken away, energies count from that. Rates are for one bond, by harmonic transition-state theory, with no tunnelling or back reaction. Only the molecule, M, X and X's own H vibrate, none more softly than 60 cm⁻¹. A prefactor goes with the barrier as given, and so holds the zero-point term. The rate at 1 bar is the rate once there times the chance that a molecule is there, in equilibrium with an ideal gas, and free energies have each gas at 1 bar. The film needn't last at these temperatures.", "search": "The cells have 384 such bonds. The potential searched 24 at random, and 24 more whose tops or products were their cell's lowest in a quicker look at the rest. At the random ones it found a saddle at 18, products that didn't last at 4 and other bonds reacting too or instead at 2. Those counts aren't DFT's.", "summary_eV": {"the lowest top over the free gas": {"r²SCAN+rVV10": 0.45, "r²SCAN": 0.78, "rev-vdW-DF2": 0.44, "PBE0-D3(BJ)": 0.42}, "the barrier at the bond with the lowest top": {"r²SCAN+rVV10": 0.94, "r²SCAN": 0.96, "rev-vdW-DF2": 0.92, "PBE0-D3(BJ)": 0.95}, "the lowest energy of reaction": {"r²SCAN+rVV10": -0.9, "r²SCAN": -0.63, "rev-vdW-DF2": -0.61, "PBE0-D3(BJ)": -1.1}, "a typical top over the free gas": {"r²SCAN+rVV10": 2.41, "r²SCAN": 2.77, "rev-vdW-DF2": 2.37, "PBE0-D3(BJ)": 2.26, "note": "It's over 3 bonds. A doubt at one of them: The path's stretches weren't all joined by saddles' own descents, so it may have a further hump."}, "a typical barrier": {"r²SCAN+rVV10": 2.88, "r²SCAN": 2.94, "rev-vdW-DF2": 2.83, "PBE0-D3(BJ)": 2.77, "note": "It's over 3 bonds. A doubt at one of them: The path's stretches weren't all joined by saddles' own descents, so it may have a further hump."}, "a typical energy of reaction": {"r²SCAN+rVV10": 1.54, "r²SCAN": 1.88, "rev-vdW-DF2": 1.65, "PBE0-D3(BJ)": 1.29, "note": "It's over 3 bonds."}}, "methods_agree_on": {"the sign of the lowest energy of reaction": true, "the sign of a typical energy of reaction": true, "the order of the bonds' tops": false, "the order of their energies of reaction": false}, "bonds": [{"cell": 1, "atoms_M_and_X": [1, 71], "chosen_for": "a low top", "outcome": "The path has one saddle. The barrier counts from another minimum of the molecule's, which lies 0.05 eV under the path's start.", "over_the_free_gas_and_the_bare_film_eV": {"before the top": {"r²SCAN+rVV10": -0.49, "r²SCAN": -0.18, "rev-vdW-DF2": -0.48, "PBE0-D3(BJ)": -0.53}, "top": {"r²SCAN+rVV10": 0.45, "r²SCAN": 0.78, "rev-vdW-DF2": 0.44, "PBE0-D3(BJ)": 0.42}, "products": {"r²SCAN+rVV10": -0.77, "r²SCAN": -0.46, "rev-vdW-DF2": -0.51, "PBE0-D3(BJ)": -0.97}}, "barrier_eV": {"r²SCAN+rVV10": 0.94, "r²SCAN": 0.96, "rev-vdW-DF2": 0.92, "PBE0-D3(BJ)": 0.95}, "r²SCAN+rVV10": {"zero-point_energies_to_add_eV": {"before the top": 0.04, "top": -0.01, "products": 0.15}, "top's_imaginary_wavenumber_with_the_rest_of_the_film_held_per_cm": 749, "bare_film": {"M's_neighbours_Å": "O 1.64, O 1.64, O 1.68, C 1.89", "X's_neighbours_Å": "Si 1.68, Si 1.70", "angles_at_X_from_M_degrees": [125], "distances_Å": {"M–X": 1.68}, "Bader_charges": {"M": 3.14, "X": -1.61}, "gap_at_Γ_eV": {"r²SCAN+rVV10": 5.45, "PBE0-D3(BJ)": 7.16}}, "before the top": {"distances_Å": {"M–X": 1.68, "M–Y": 4.55, "Y–H": 1.34, "X–H": 3.18}, "Bader_charges": {"M": 3.14, "X": -1.62, "Y": 0.08, "H": -0.02}, "Y's_neighbours_Å": "H 1.34, H 1.34", "gap_at_Γ_eV": {"r²SCAN+rVV10": 4.23, "PBE0-D3(BJ)": 5.87}}, "top": {"distances_Å": {"M–X": 1.97, "M–Y": 2.46, "Y–H": 1.53, "X–H": 1.31}, "Bader_charges": {"M": 2.99, "X": -1.52, "Y": -0.37, "H": 0.41}, "gap_at_Γ_eV": {"r²SCAN+rVV10": 5.11, "PBE0-D3(BJ)": 6.79}}, "products": {"distances_Å": {"M–X": 3.58, "M–Y": 2.16, "Y–H": 2.08, "X–H": 0.98}, "Bader_charges": {"M": 2.96, "X": -1.48, "Y": -0.62, "H": 0.63}, "Y's_neighbours_Å": "H 1.35, Si 2.16", "gap_at_Γ_eV": {"r²SCAN+rVV10": 5.31, "PBE0-D3(BJ)": 6.99}}, "atoms_about_M_at_the_top_Å": "Si(M) 0.00 0.00 0.00; O 0.33 -1.24 1.04; O -1.62 -0.25 -0.29; C -0.26 1.60 1.08; O(X) 1.79 0.59 -0.56; H(H) 1.64 -0.17 -1.62; S(Y) 0.54 -1.09 -2.14; H 1.01 -2.17 -1.47; Si -0.58 -1.72 2.30; Si 1.30 1.81 2.11; O 2.44 0.64 1.83; Si 3.18 0.59 0.37; O 4.14 -0.67 -0.04", "rates": {"25 °C": {"log10_prefactor_per_s": 12.1, "log10_rate_once_there_per_s": -3.8, "log10_rate_at_1_bar_per_s": -3.8, "its_range_over_the_methods": [-8.3, -3.5], "free_energy_of_reaction_eV": -0.15}, "400 °C": {"log10_prefactor_per_s": 11.5, "log10_rate_once_there_per_s": 4.4, "log10_rate_at_1_bar_per_s": 1.6, "its_range_over_the_methods": [-0.8, 1.8], "free_energy_of_reaction_eV": 0.46}, "900 °C": {"log10_prefactor_per_s": 11.3, "log10_rate_once_there_per_s": 7.2, "log10_rate_at_1_bar_per_s": 3.3, "its_range_over_the_methods": [1.9, 3.5], "free_energy_of_reaction_eV": 1.22}}}}, {"cell": 1, "atoms_M_and_X": [25, 83], "chosen_for": "being typical", "outcome": "The path has one saddle. The barrier counts from another minimum of the molecule's, which lies 0.05 eV under the path's start.", "over_the_free_gas_and_the_bare_film_eV": {"before the top": {"r²SCAN+rVV10": -0.49, "r²SCAN": -0.18, "rev-vdW-DF2": -0.48, "PBE0-D3(BJ)": -0.52}, "top": {"r²SCAN+rVV10": 2.44, "r²SCAN": 2.81, "rev-vdW-DF2": 2.35, "PBE0-D3(BJ)": 2.39}, "products": {"r²SCAN+rVV10": 1.53, "r²SCAN": 1.9, "rev-vdW-DF2": 1.53, "PBE0-D3(BJ)": 1.4}}, "barrier_eV": {"r²SCAN+rVV10": 2.93, "r²SCAN": 2.98, "rev-vdW-DF2": 2.83, "PBE0-D3(BJ)": 2.91}, "r²SCAN+rVV10": {"zero-point_energies_to_add_eV": {"before the top": 0.04, "top": 0.02, "products": 0.16}, "top's_imaginary_wavenumber_with_the_rest_of_the_film_held_per_cm": 515, "bare_film": {"M's_neighbours_Å": "O 1.61, O 1.63, O 1.64, O 1.65", "X's_neighbours_Å": "Si 1.63, Si 1.63", "angles_at_X_from_M_degrees": [134], "distances_Å": {"M–X": 1.63}, "Bader_charges": {"M": 3.26, "X": -1.63}, "gap_at_Γ_eV": {"r²SCAN+rVV10": 5.45, "PBE0-D3(BJ)": 7.16}}, "before the top": {"distances_Å": {"M–X": 1.63, "M–Y": 4.48, "Y–H": 1.34, "X–H": 5.49}, "Bader_charges": {"M": 3.26, "X": -1.63, "Y": 0.07, "H": -0.02}, "Y's_neighbours_Å": "H 1.34, H 1.34", "gap_at_Γ_eV": {"r²SCAN+rVV10": 4.21, "PBE0-D3(BJ)": 5.85}}, "top": {"distances_Å": {"M–X": 1.89, "M–Y": 2.43, "Y–H": 1.69, "X–H": 1.14}, "Bader_charges": {"M": 3.13, "X": -1.52, "Y": -0.49, "H": 0.51}, "gap_at_Γ_eV": {"r²SCAN+rVV10": 4.58, "PBE0-D3(BJ)": 6.25}}, "products": {"distances_Å": {"M–X": 2.23, "M–Y": 2.13, "Y–H": 2.75, "X–H": 0.98}, "Bader_charges": {"M": 3.13, "X": -1.51, "Y": -0.66, "H": 0.68}, "Y's_neighbours_Å": "H 1.34, Si 2.13", "gap_at_Γ_eV": {"r²SCAN+rVV10": 4.58, "PBE0-D3(BJ)": 6.24}}, "atoms_about_M_at_the_top_Å": "Si(M) 0.00 0.00 0.00; O -1.35 -0.01 -0.95; O 0.35 1.61 0.09; O 0.92 -1.00 -0.97; O(X) 1.11 -0.33 1.50; H(H) 0.21 -0.87 1.95; S(Y) -1.47 -0.82 1.76; H -1.60 0.50 2.02; Si -2.33 -1.22 -1.32; Si 1.51 0.63 2.80; O 3.30 -1.19 -0.05; O 0.15 1.23 3.50; O -3.50 -1.65 -0.24; C 2.16 2.32 2.25; O 2.00 -2.83 2.40; C 2.08 -0.54 4.13; O -0.93 -3.34 3.22", "rates": {"25 °C": {"log10_prefactor_per_s": 11.2, "log10_rate_once_there_per_s": -38.2, "log10_rate_at_1_bar_per_s": -38.3, "its_range_over_the_methods": [-43.3, -36.6], "free_energy_of_reaction_eV": 2.17}, "400 °C": {"log10_prefactor_per_s": 10.7, "log10_rate_once_there_per_s": -11.2, "log10_rate_at_1_bar_per_s": -13.9, "its_range_over_the_methods": [-16.6, -13.2], "free_energy_of_reaction_eV": 2.79}, "900 °C": {"log10_prefactor_per_s": 10.6, "log10_rate_once_there_per_s": -2.0, "log10_rate_at_1_bar_per_s": -5.8, "its_range_over_the_methods": [-7.4, -5.4], "free_energy_of_reaction_eV": 3.58}}}}, {"cell": 1, "atoms_M_and_X": [39, 77], "chosen_for": "being typical", "outcome": "The path has one saddle. The barrier counts from another minimum of the molecule's, which lies 0.02 eV under the path's start. With the rest of the film held, the reacting atoms have no unstable vibration at the top, so their softest stands in for it, and any rate is rougher. The products' lowest form is 0.10 eV under the path's own end.", "over_the_free_gas_and_the_bare_film_eV": {"before the top": {"r²SCAN+rVV10": -0.44, "r²SCAN": -0.11, "rev-vdW-DF2": -0.41, "PBE0-D3(BJ)": -0.49}, "top": {"r²SCAN+rVV10": 2.37, "r²SCAN": 2.73, "rev-vdW-DF2": 2.41, "PBE0-D3(BJ)": 2.16}, "products": {"r²SCAN+rVV10": 1.84, "r²SCAN": 2.17, "rev-vdW-DF2": 1.83, "PBE0-D3(BJ)": 1.62}}, "barrier_eV": {"r²SCAN+rVV10": 2.82, "r²SCAN": 2.84, "rev-vdW-DF2": 2.83, "PBE0-D3(BJ)": 2.64}, "r²SCAN+rVV10": {"zero-point_energies_to_add_eV": {"before the top": 0.05, "top": 0.16, "products": 0.17}, "bare_film": {"M's_neighbours_Å": "O 1.62, O 1.63, O 1.66, C 1.88", "X's_neighbours_Å": "Si 1.64, Si 1.66", "angles_at_X_from_M_degrees": [129], "distances_Å": {"M–X": 1.66}, "Bader_charges": {"M": 3.14, "X": -1.63}, "gap_at_Γ_eV": {"r²SCAN+rVV10": 5.45, "PBE0-D3(BJ)": 7.16}}, "before the top": {"distances_Å": {"M–X": 1.65, "M–Y": 4.62, "Y–H": 1.34, "X–H": 3.84}, "Bader_charges": {"M": 3.14, "X": -1.64, "Y": 0.07, "H": -0.02}, "Y's_neighbours_Å": "H 1.34, H 1.34", "gap_at_Γ_eV": {"r²SCAN+rVV10": 4.33, "PBE0-D3(BJ)": 5.99}}, "top": {"distances_Å": {"M–X": 3.11, "M–Y": 2.17, "Y–H": 1.92, "X–H": 0.98}, "Bader_charges": {"M": 2.97, "X": -1.48, "Y": -0.6, "H": 0.63}, "gap_at_Γ_eV": {"r²SCAN+rVV10": 4.43, "PBE0-D3(BJ)": 6.14}}, "products": {"distances_Å": {"M–X": 4.33, "M–Y": 2.12, "Y–H": 3.47, "X–H": 0.97}, "Bader_charges": {"M": 3.02, "X": -1.43, "Y": -0.61, "H": 0.63}, "Y's_neighbours_Å": "H 1.35, Si 2.12, Si 2.57", "other_bonds_changed": {"made": {"Si–S(Y)": 1}}, "gap_at_Γ_eV": {"r²SCAN+rVV10": 5.35, "PBE0-D3(BJ)": 7.06}}, "atoms_about_M_at_the_top_Å": "Si(M) 0.00 0.00 0.00; O 0.41 -0.11 -1.55; O -1.58 -0.36 -0.06; C 0.85 -1.33 1.05; S(Y) -0.22 2.10 0.52; H 0.65 2.11 1.54; H(H) 1.50 2.57 -0.19; O(X) 2.33 2.07 -0.09; O 3.23 0.19 1.52; O -3.08 1.78 0.70; O 2.62 0.64 -2.51; O -1.45 1.90 2.91; Si 3.13 1.74 -1.42; Si 4.62 0.49 0.71; O 4.51 1.23 -0.74; O 3.17 3.11 -2.24", "rates": {"25 °C": {"log10_prefactor_per_s": 9.2, "log10_rate_once_there_per_s": -38.4, "log10_rate_at_1_bar_per_s": -38.7, "its_range_over_the_methods": [-44.4, -35.5], "free_energy_of_reaction_eV": 2.48}, "400 °C": {"log10_prefactor_per_s": 9.8, "log10_rate_once_there_per_s": -11.3, "log10_rate_at_1_bar_per_s": -14.7, "its_range_over_the_methods": [-17.4, -13.1], "free_energy_of_reaction_eV": 3.11}, "900 °C": {"log10_prefactor_per_s": 10.0, "log10_rate_once_there_per_s": -2.1, "log10_rate_at_1_bar_per_s": -6.5, "its_range_over_the_methods": [-8.0, -5.6], "free_energy_of_reaction_eV": 3.89}}}, "doubts": ["Some of these results are doubtful; see the notes after them."], "notes_on_the_results": {"doubts": ["The path's stretches weren't all joined by saddles' own descents, so it may have a further hump."]}}, {"cell": 3, "atoms_M_and_X": [2, 70], "chosen_for": "a low top and low products", "outcome": "The path has one saddle. The products' lowest form is 0.17 eV under the path's own end.", "over_the_free_gas_and_the_bare_film_eV": {"before the top": {"r²SCAN+rVV10": -0.47, "r²SCAN": -0.21, "rev-vdW-DF2": -0.46, "PBE0-D3(BJ)": -0.5}, "top": {"r²SCAN+rVV10": 0.54, "r²SCAN": 0.8, "rev-vdW-DF2": 0.54, "PBE0-D3(BJ)": 0.49}, "products": {"r²SCAN+rVV10": -0.9, "r²SCAN": -0.63, "rev-vdW-DF2": -0.61, "PBE0-D3(BJ)": -1.1}}, "barrier_eV": {"r²SCAN+rVV10": 1.01, "r²SCAN": 1.01, "rev-vdW-DF2": 1.0, "PBE0-D3(BJ)": 0.98}, "r²SCAN+rVV10": {"zero-point_energies_to_add_eV": {"before the top": 0.04, "top": 0.0, "products": 0.14}, "top's_imaginary_wavenumber_with_the_rest_of_the_film_held_per_cm": 814, "bare_film": {"M's_neighbours_Å": "O 1.62, O 1.64, O 1.67, O 1.67", "X's_neighbours_Å": "Si 1.67, Si 1.67", "angles_at_X_from_M_degrees": [133], "distances_Å": {"M–X": 1.67}, "Bader_charges": {"M": 3.26, "X": -1.61}, "gap_at_Γ_eV": {"r²SCAN+rVV10": 5.06, "PBE0-D3(BJ)": 6.71}}, "before the top": {"distances_Å": {"M–X": 1.67, "M–Y": 4.29, "Y–H": 1.34, "X–H": 3.02}, "Bader_charges": {"M": 3.26, "X": -1.62, "Y": 0.08, "H": -0.02}, "Y's_neighbours_Å": "H 1.34, H 1.34", "gap_at_Γ_eV": {"r²SCAN+rVV10": 4.21, "PBE0-D3(BJ)": 5.83}}, "top": {"distances_Å": {"M–X": 1.94, "M–Y": 2.4, "Y–H": 1.53, "X–H": 1.33}, "Bader_charges": {"M": 3.13, "X": -1.5, "Y": -0.33, "H": 0.4}, "gap_at_Γ_eV": {"r²SCAN+rVV10": 5.02, "PBE0-D3(BJ)": 6.71}}, "products": {"distances_Å": {"M–X": 2.88, "M–Y": 2.12, "Y–H": 3.21, "X–H": 0.97}, "Bader_charges": {"M": 3.12, "X": -1.46, "Y": -0.62, "H": 0.67}, "Y's_neighbours_Å": "H 1.35, Si 2.12", "gap_at_Γ_eV": {"r²SCAN+rVV10": 4.4, "PBE0-D3(BJ)": 6.03}}, "atoms_about_M_at_the_top_Å": "Si(M) 0.00 0.00 0.00; O 0.10 -1.27 1.04; O -1.43 -0.05 -0.81; O -0.21 1.21 1.18; O(X) 1.10 -1.03 -1.22; H(H) 1.45 0.15 -1.73; S(Y) 1.26 1.60 -1.27; H 2.34 1.48 -0.47; Si -2.54 1.11 -1.09; Si 2.37 -2.05 -0.94; O 2.76 -1.77 0.59; O 2.08 -3.62 -1.08; O 3.63 -1.67 -1.91", "rates": {"25 °C": {"log10_prefactor_per_s": 12.1, "log10_rate_once_there_per_s": -4.9, "log10_rate_at_1_bar_per_s": -5.0, "its_range_over_the_methods": [-8.6, -4.5], "free_energy_of_reaction_eV": -0.29}, "400 °C": {"log10_prefactor_per_s": 11.5, "log10_rate_once_there_per_s": 3.9, "log10_rate_at_1_bar_per_s": 0.9, "its_range_over_the_methods": [-1.0, 1.3], "free_energy_of_reaction_eV": 0.29}, "900 °C": {"log10_prefactor_per_s": 11.3, "log10_rate_once_there_per_s": 7.0, "log10_rate_at_1_bar_per_s": 3.0, "its_range_over_the_methods": [1.8, 3.2], "free_energy_of_reaction_eV": 1.02}}}}, {"cell": 3, "atoms_M_and_X": [34, 87], "chosen_for": "being typical", "outcome": "The path has 2 saddles. The barrier counts from another minimum of the molecule's, which lies 0.05 eV under the path's start. With the rest of the film held, the reacting atoms have no unstable vibration at the top, so their softest stands in for it, and any rate is rougher.", "over_the_free_gas_and_the_bare_film_eV": {"before the top": {"r²SCAN+rVV10": -0.47, "r²SCAN": -0.23, "rev-vdW-DF2": -0.47, "PBE0-D3(BJ)": -0.53}, "top": {"r²SCAN+rVV10": 2.42, "r²SCAN": 2.77, "rev-vdW-DF2": 2.35, "PBE0-D3(BJ)": 2.22}, "products": {"r²SCAN+rVV10": 1.26, "r²SCAN": 1.58, "rev-vdW-DF2": 1.58, "PBE0-D3(BJ)": 0.86}}, "barrier_eV": {"r²SCAN+rVV10": 2.89, "r²SCAN": 3.0, "rev-vdW-DF2": 2.82, "PBE0-D3(BJ)": 2.75}, "r²SCAN+rVV10": {"zero-point_energies_to_add_eV": {"before the top": 0.05, "top": 0.15, "products": 0.18}, "each_step's_start,_saddle_and_end_over_the_path's_start,_at_the_search's_settings,_eV": [[0.0, 2.38, 2.28], [2.28, 2.84, 1.75]], "bare_film": {"M's_neighbours_Å": "O 1.62, O 1.63, O 1.67, C 1.98", "X's_neighbours_Å": "Si 1.67, Si 1.69", "angles_at_X_from_M_degrees": [131], "distances_Å": {"M–X": 1.67}, "Bader_charges": {"M": 3.09, "X": -1.62}, "gap_at_Γ_eV": {"r²SCAN+rVV10": 5.06, "PBE0-D3(BJ)": 6.71}}, "before the top": {"distances_Å": {"M–X": 1.67, "M–Y": 7.96, "Y–H": 1.35, "X–H": 6.42}, "Bader_charges": {"M": 3.09, "X": -1.62, "Y": 0.04, "H": 0.02}, "Y's_neighbours_Å": "H 1.34, H 1.35", "gap_at_Γ_eV": {"r²SCAN+rVV10": 4.21, "PBE0-D3(BJ)": 5.85}}, "top": {"distances_Å": {"M–X": 2.05, "M–Y": 2.94, "Y–H": 2.32, "X–H": 0.99}, "Bader_charges": {"M": 2.99, "X": -1.52, "Y": -0.55, "H": 0.68}, "other_bonds_changed": {"made": {"Si–S(Y)": 1, "Si(M)–O": 1}}, "gap_at_Γ_eV": {"r²SCAN+rVV10": 3.79, "PBE0-D3(BJ)": 5.37}}, "products": {"distances_Å": {"M–X": 4.25, "M–Y": 2.07, "Y–H": 2.42, "X–H": 0.97}, "Bader_charges": {"M": 3.01, "X": -1.46, "Y": -0.67, "H": 0.64}, "Y's_neighbours_Å": "H 1.33, Si 2.07", "gap_at_Γ_eV": {"r²SCAN+rVV10": 4.74, "PBE0-D3(BJ)": 6.39}}, "atoms_about_M_at_the_top_Å": "Si(M) 0.00 0.00 0.00; O 0.09 -1.51 -0.65; O 0.05 0.82 -1.44; C 1.60 0.71 0.85; O(X) -2.01 -0.35 0.10; O 0.11 -0.86 1.86; H(H) -2.56 0.46 0.26; Si 1.45 -0.05 2.47; Si 1.38 1.04 -2.38; S(Y) -1.47 1.85 1.75; Si -0.09 -2.95 0.06; O -1.98 2.59 -0.99; C -1.56 -2.75 1.27; Si -2.86 -1.84 0.36; H -1.37 3.12 1.33; O -2.02 -0.48 3.27; O 0.87 3.12 2.20; Si 0.07 2.27 3.47; O -4.12 1.42 -0.01; Si -3.56 2.56 -1.13; O -4.03 -1.66 1.49; O -1.21 1.87 4.49", "rates": {"25 °C": {"log10_prefactor_per_s": 9.1, "log10_rate_once_there_per_s": -39.7, "log10_rate_at_1_bar_per_s": -39.8, "its_range_over_the_methods": [-45.1, -37.5], "free_energy_of_reaction_eV": 1.93}, "400 °C": {"log10_prefactor_per_s": 9.7, "log10_rate_once_there_per_s": -12.0, "log10_rate_at_1_bar_per_s": -15.1, "its_range_over_the_methods": [-17.8, -13.7], "free_energy_of_reaction_eV": 2.57}, "900 °C": {"log10_prefactor_per_s": 9.8, "log10_rate_once_there_per_s": -2.6, "log10_rate_at_1_bar_per_s": -6.8, "its_range_over_the_methods": [-8.3, -6.0], "free_energy_of_reaction_eV": 3.38}}}}], "run_times": ["r²SCAN+rVV10 relaxation of the film alone, in VASP, 3 runs (116 atoms): 166 to 203 s each on 16 vCPUs (Intel Xeon).", "a search for the reaction's paths with the learned potential PET-MAD and D3(BJ), 3 runs (119 atoms): 3,141 to 3,979 s each on 8 vCPUs (AMD EPYC, Intel Xeon).", "r²SCAN+rVV10 search for the saddle and its two sides, in VASP, with the learned potential PET-MAD choosing the steps, 5 runs (119 atoms): 1,773 to 6,418 s each on 16 vCPUs (AMD EPYC, Intel Xeon).", "r²SCAN+rVV10 relaxation of the products, in VASP, with the learned potential PET-MAD choosing the steps, 5 runs (119 atoms): 189 to 276 s each on 16 vCPUs (AMD EPYC).", "single points in r²SCAN+rVV10, then rev-vdW-DF2, then r²SCAN, then PBE0-D3(BJ), in VASP, 18 runs (3 to 119 atoms): 213 to 2,839 s each on 16 vCPUs (AMD EPYC, Intel Xeon).", "r²SCAN+rVV10 vibrations of the reacting atoms, by finite differences, in VASP, 20 runs (116 to 119 atoms): 709 to 4,279 s each on 16 vCPUs (AMD EPYC, Intel Xeon).", "r²SCAN+rVV10 single points with no spin, opposed spins and as a triplet, in VASP, 10 runs (119 atoms): 603 to 3,285 s each on 16 vCPUs (AMD EPYC, Intel Xeon).", "r²SCAN+rVV10 relaxation of the film once the gas is taken out, in VASP, with the learned potential PET-MAD choosing the steps, 5 runs (116 atoms): 232 to 775 s each on 16 vCPUs (AMD EPYC, Intel Xeon).", "r²SCAN+rVV10 relaxation and vibrations of the free gas, in VASP (3 atoms): 383 s on 16 vCPUs (AMD EPYC)."]}